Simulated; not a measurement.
{"material": "amorphous SiO₂/largely crystalline HfO₂ with an oxide layer of 50% Ce and 50% Ti", "family": "dipole layers between amorphous silica and largely crystalline hafnia", "design": {"dopant": "Ti", "codopant": "Ce", "share": 50}, "added_cations_1e14_per_cm2": {"Ce": 3.63, "Ti": 3.63}, "method": "Learned potentials made this structure. NEP89 quenched the two films, and PET-MAD relaxed them, and then, with every mass set to 25 u, melted the middle of the stack at 5000 K, held it at 3200 K for 4.5 ps, cooled it to 1400 K in 9 ps and then to 100 K, and relaxed it. r²SCAN at 500 eV (PAW, Γ point, dipole correction) then relaxed it for up to 12 steps, towards 0.12 eV/Å. Atoms tagged 0 stayed where the potentials put them, and those tagged 2 moved as one body. The undoped stacks' and crystalline oxides' values were calculated beforehand in the DFT code, with the same PAW files. A threshold shift is the vacuum step of a blank, which is the same stack with a layer of HfO₂, less this stack's.", "check_against_measurements": "This method missed its check: for six elements, differences between mean shifts were 0.32 V off, where 0.25 was allowed and predicting no change gives 0.44. That supports a large change's direction, and not its size. The other quantities are unchecked. No measured shift was compared for Ce. Measured with Ti alone, in other stacks: about +0.25 V for 1 nm of its oxide (Maeng et al., Applied Physics Letters 96, 082905, 2010).", "limits": "There is no silicon channel, gate metal or fixed charge, and the layer was put at the interface by hand. The potentials have no explicit long-range electrostatics. PET-MAD's energies favour large dipoles more than r²SCAN's do, so it probably exaggerates differences between layers. The slab's free faces can set its gap. The melt's height is fixed by an assumed volume for each oxide, which the added thickness mostly repeats.", "note": "This is one small glass. Its step scatters from glass to glass by 0.6 to 1.2 V, depending on the layer, so only the mean of many is a prediction. A state's shares are as the DFT code divides it among the atoms, and another division would give other shares.", "zero_of_the_shifts": "The blank only adds HfO₂ to HfO₂, which should shift nothing, yet its vacuum step lies 0.26 ± 0.05 V from that of the stack with no layer, for an unknown cause. So the zero of these shifts is unsure by about that much, and those from the blank were mostly more negative than the measured ones.", "threshold_shift_of_all_cells_V": {"mean": -0.348, "standard_error": 0.055, "cells": 124, "mean_from_the_stack_with_no_layer": -0.085}, "r2SCAN": {"vacuum_step_hafnia_less_silica_eV": -1.618, "slab_gap_eV": 1.556, "highest_filled_state_shares": {"O": 0.95, "Si": 0.0, "Hf": 0.05, "Ce": 0.01, "Ti": 0.0}, "lowest_empty_state_shares": {"O": 0.04, "Si": 0.0, "Hf": 0.0, "Ce": 0.96, "Ti": 0.0}, "threshold_shift_V": 0.851, "largest_force_left_eV_per_angstrom": 0.188, "dopants": {"Ce": {"effective_coordination_number": 5.29, "oxygen_bond_angstrom": 2.246, "share_of_its_oxygens_on_Si": 0.45, "share_of_its_oxygens_on_Hf": 0.5}, "Ti": {"effective_coordination_number": 4.15, "oxygen_bond_angstrom": 1.862, "share_of_its_oxygens_on_Si": 0.56, "share_of_its_oxygens_on_Hf": 0.25}}, "Si_O_Si_bridges": 39, "oxygens_on_one_Si": 18, "O_O_bonds": 0}, "structure_from_the_learned_potentials": {"cell_angstrom": [10.5, 10.5, 29.0], "elements": "O Si Si O O Si Si O O Si O O O O O O Si Si O O O O O Si O O O O O Si O O Si Si Si O O O O O Si O Si O O Si O Si O O O O O O Si Si Si O Si O Si O O O O O Si Si Si O O O O O Hf O O O O O Hf O Hf O Hf O O O O Hf O O O O O Hf O Hf Hf O Hf O O Hf Hf O O O O Hf O O Hf O O Hf Hf O Hf Hf O Hf Hf O O O Hf O O O O Hf O Hf O O Hf Hf O O O O O O O O O Ce O O O O O O O O Ti O O O Ti Ti Ce Ce Ce O Ti O", "tags": "100010010110110111110011000011111010011100101100100110011100101100100111222212212121221211222221122221211212112212211212111111212112211222111111111111111111111111111111", "positions_angstrom": [[8.558, 2.389, 10.463], [0.858, 0.258, 6.415], [0.683, 7.931, 6.067], [0.767, 7.976, 7.697], [10.159, 10.021, 18.779], [5.648, 7.048, 6.322], [1.409, 3.101, 6.48], [6.019, 5.466, 11.84], [6.904, 7.275, 5.27], [5.407, 4.114, 12.521], [5.924, 8.126, 11.744], [8.52, 2.298, 7.943], [5.164, 2.905, 11.475], [8.137, 7.026, 12.712], [2.857, 6.079, 7.787], [3.434, 1.746, 9.887], [8.415, 4.712, 17.474], [4.963, 1.629, 10.507], [9.399, 7.454, 10.54], [0.84, 2.599, 10.462], [10.346, 3.455, 6.222], [1.143, 9.414, 5.533], [6.427, 3.596, 13.664], [9.336, 9.053, 10.866], [4.306, 6.373, 5.666], [8.108, 4.556, 6.721], [7.948, 8.412, 7.354], [8.141, 2.042, 5.47], [9.913, 2.648, 12.636], [7.533, 2.526, 9.214], [9.914, 4.402, 16.921], [1.81, 8.877, 10.076], [6.542, 6.846, 12.563], [8.178, 8.204, 5.733], [6.289, 9.47, 10.916], [1.36, 10.481, 7.938], [1.685, 6.778, 5.539], [2.845, 4.258, 9.811], [9.121, 8.626, 14.689], [5.304, 6.68, 18.428], [8.206, 0.493, 6.023], [6.148, 6.028, 7.47], [1.866, 1.07, 15.119], [6.993, 0.261, 7.118], [0.101, 6.909, 17.796], [2.678, 8.737, 14.507], [1.627, 2.932, 8.067], [8.802, 3.104, 6.546], [9.967, 9.664, 9.498], [5.395, 8.51, 7.051], [6.852, 3.969, 8.972], [9.657, 4.706, 10.951], [3.1, 6.627, 10.453], [9.749, 0.4, 6.537], [2.838, 5.842, 6.193], [2.197, 2.802, 9.576], [9.745, 5.994, 9.943], [6.246, 9.241, 9.32], [6.639, 9.308, 7.786], [1.596, 1.596, 5.847], [9.902, 3.086, 11.083], [2.412, 4.269, 5.907], [5.248, 0.188, 11.262], [6.204, 1.619, 9.43], [9.667, 7.594, 5.544], [8.064, 9.692, 5.028], [2.388, 5.732, 9.317], [0.899, 9.18, 8.788], [7.376, 5.182, 8.038], [8.586, 5.897, 8.818], [3.626, 8.122, 15.689], [0.757, 5.888, 9.362], [4.615, 6.555, 22.16], [4.284, 8.304, 23.971], [3.136, 10.055, 23.545], [7.093, 4.805, 23.925], [6.971, 9.903, 18.762], [9.538, 8.308, 23.968], [7.136, 10.058, 21.966], [1.81, 4.981, 15.414], [0.472, 1.305, 22.439], [7.72, 3.334, 17.923], [5.729, 4.804, 22.447], [8.321, 1.563, 19.993], [3.139, 3.054, 23.543], [1.841, 4.81, 23.921], [8.518, 7.908, 19.999], [7.142, 6.549, 21.964], [6.052, 1.342, 17.039], [5.053, 10.034, 19.714], [4.612, 3.055, 22.152], [4.61, 10.058, 22.161], [9.863, 6.558, 22.156], [1.84, 1.305, 23.911], [9.537, 4.81, 23.972], [1.589, 10.061, 19.638], [1.153, 8.251, 14.866], [8.392, 6.555, 23.548], [5.727, 1.307, 22.45], [9.535, 1.301, 23.967], [8.39, 3.056, 23.554], [8.739, 2.44, 15.043], [1.887, 3.059, 21.959], [4.216, 4.93, 18.679], [1.25, 5.261, 17.257], [7.142, 3.056, 21.967], [3.087, 1.199, 19.307], [9.863, 3.059, 22.163], [0.767, 1.366, 20.356], [6.724, 9.979, 16.638], [9.856, 10.055, 22.15], [7.096, 8.305, 23.917], [1.886, 3.081, 19.882], [1.887, 10.052, 21.958], [1.891, 6.554, 21.959], [6.829, 2.843, 19.705], [6.836, 6.712, 19.8], [4.281, 1.31, 23.971], [3.568, 8.146, 17.689], [3.139, 6.554, 23.546], [3.322, 4.395, 20.286], [4.005, 1.62, 17.48], [10.157, 6.705, 19.704], [9.855, 5.786, 14.307], [0.509, 4.787, 20.039], [3.369, 8.946, 19.673], [0.478, 4.809, 22.444], [0.679, 8.286, 20.371], [1.843, 8.307, 23.916], [2.401, 3.708, 17.952], [8.398, 5.69, 18.795], [8.39, 10.054, 23.547], [7.093, 1.309, 23.926], [8.564, 10.141, 19.934], [5.654, 1.334, 20.36], [4.283, 4.801, 23.966], [0.476, 8.309, 22.44], [5.725, 8.306, 22.447], [5.939, 6.705, 14.076], [1.934, 2.578, 14.457], [5.069, 3.147, 18.414], [4.62, 10.022, 17.683], [6.099, 4.812, 20.21], [1.845, 9.17, 17.704], [8.664, 10.241, 16.56], [5.819, 8.326, 20.426], [6.314, 8.035, 16.458], [8.888, 0.266, 13.998], [4.309, 2.605, 15.63], [3.982, 4.418, 13.301], [7.42, 5.281, 16.289], [0.321, 0.518, 15.014], [10.018, 9.289, 12.325], [2.222, 1.215, 16.68], [0.827, 6.955, 12.306], [2.738, 6.344, 18.085], [9.82, 7.417, 13.432], [6.902, 0.395, 14.728], [7.872, 9.783, 11.199], [4.539, 5.173, 16.138], [3.382, 4.014, 14.936], [2.194, 7.77, 11.532], [10.429, 9.068, 16.583], [10.34, 3.812, 14.435], [6.686, 2.752, 15.567], [2.797, 10.385, 14.507], [5.942, 6.396, 15.822], [3.121, 8.317, 13.005]]}, "structure_after_r2SCAN": {"cell_angstrom": [10.5, 10.5, 29.0], "elements": "O Si Si O O Si Si O O Si O O O O O O Si Si O O O O O Si O O O O O Si O O Si Si Si O O O O O Si O Si O O Si O Si O O O O O O Si Si Si O Si O Si O O O O O Si Si Si O O O O O Hf O O O O O Hf O Hf O Hf O O O O Hf O O O O O Hf O Hf Hf O Hf O O Hf Hf O O O O Hf O O Hf O O Hf Hf O Hf Hf O Hf Hf O O O Hf O O O O Hf O Hf O O Hf Hf O O O O O O O O O Ce O O O O O O O O Ti O O O Ti Ti Ce Ce Ce O Ti O", "tags": "100010010110110111110011000011111010011100101100100110011100101100100111222212212121221211222221122221211212112212211212111111212112211222111111111111111111111111111111", "positions_angstrom": [[8.547, 2.376, 10.463], [0.858, 0.258, 6.415], [0.683, 7.931, 6.067], [0.767, 7.976, 7.697], [10.394, 10.278, 18.658], [5.648, 7.048, 6.322], [1.409, 3.101, 6.48], [6.127, 5.541, 11.765], [6.904, 7.275, 5.27], [5.561, 4.164, 12.435], [5.836, 8.179, 11.692], [8.52, 2.298, 7.943], [5.234, 2.977, 11.392], [8.029, 7.255, 12.777], [2.857, 6.079, 7.787], [3.448, 1.788, 9.879], [8.59, 5.009, 17.313], [4.98, 1.675, 10.474], [9.441, 7.392, 10.712], [0.841, 2.562, 10.441], [10.346, 3.455, 6.222], [1.143, 9.414, 5.533], [6.645, 3.628, 13.506], [9.3, 9.047, 10.82], [4.306, 6.373, 5.666], [8.108, 4.556, 6.721], [7.948, 8.412, 7.354], [8.141, 2.042, 5.47], [9.962, 2.544, 12.613], [7.531, 2.526, 9.205], [10.086, 4.756, 16.716], [1.816, 8.94, 10.09], [6.478, 6.943, 12.536], [8.178, 8.204, 5.733], [6.249, 9.512, 10.88], [1.36, 10.481, 7.938], [1.685, 6.778, 5.539], [2.802, 4.289, 9.842], [9.652, 8.571, 14.608], [5.555, 6.953, 18.171], [8.206, 0.493, 6.023], [6.148, 6.028, 7.47], [2.187, 1.193, 14.999], [6.993, 0.261, 7.118], [0.377, 7.188, 17.716], [3.209, 8.864, 14.566], [1.627, 2.932, 8.067], [8.802, 3.104, 6.546], [9.92, 9.572, 9.43], [5.395, 8.51, 7.051], [6.852, 3.969, 8.972], [9.697, 4.665, 10.955], [3.134, 6.688, 10.419], [9.749, 0.4, 6.537], [2.838, 5.842, 6.193], [2.197, 2.821, 9.571], [9.753, 5.969, 9.963], [6.172, 9.266, 9.295], [6.639, 9.308, 7.786], [1.596, 1.596, 5.847], [9.909, 3.036, 11.073], [2.412, 4.269, 5.907], [5.246, 0.248, 11.257], [6.205, 1.611, 9.384], [9.667, 7.594, 5.544], [8.064, 9.692, 5.028], [2.387, 5.767, 9.322], [0.899, 9.18, 8.788], [7.376, 5.182, 8.038], [8.574, 5.913, 8.855], [4.332, 8.299, 15.672], [0.757, 5.925, 9.371], [4.856, 6.809, 22.033], [4.526, 8.559, 23.844], [3.378, 10.309, 23.418], [7.335, 5.059, 23.797], [7.273, 10.115, 18.639], [9.779, 8.562, 23.841], [7.378, 10.313, 21.838], [1.958, 5.132, 15.24], [0.714, 1.56, 22.311], [8.0, 3.603, 17.837], [5.97, 5.059, 22.319], [8.535, 1.795, 19.902], [3.38, 3.309, 23.415], [2.083, 5.065, 23.794], [8.761, 8.156, 19.931], [7.384, 6.803, 21.836], [6.36, 1.543, 16.904], [5.36, 10.271, 19.6], [4.854, 3.309, 22.025], [4.852, 10.312, 22.033], [10.105, 6.813, 22.028], [2.081, 1.56, 23.784], [9.778, 5.065, 23.844], [1.827, 10.354, 19.558], [1.828, 8.343, 15.259], [8.634, 6.81, 23.421], [5.969, 1.562, 22.322], [9.776, 1.555, 23.839], [8.632, 3.31, 23.426], [8.945, 2.583, 15.048], [2.128, 3.313, 21.831], [4.468, 5.16, 18.446], [1.463, 5.53, 17.077], [7.384, 3.31, 21.84], [3.307, 1.477, 19.17], [10.104, 3.314, 22.036], [0.982, 1.628, 20.239], [7.039, 10.162, 16.507], [10.098, 10.31, 22.023], [7.337, 8.559, 23.79], [2.125, 3.348, 19.739], [2.128, 10.307, 21.83], [2.133, 6.809, 21.831], [7.071, 3.087, 19.58], [7.083, 6.972, 19.647], [4.523, 1.564, 23.843], [3.728, 8.409, 17.682], [3.38, 6.808, 23.419], [3.586, 4.622, 20.077], [4.275, 1.777, 17.353], [10.401, 6.959, 19.614], [9.929, 5.718, 13.933], [0.717, 5.048, 19.962], [3.644, 9.214, 19.605], [0.719, 5.064, 22.316], [0.922, 8.546, 20.245], [2.085, 8.562, 23.788], [2.528, 3.971, 17.796], [8.632, 6.017, 18.603], [8.632, 10.309, 23.42], [7.334, 1.564, 23.798], [8.842, 10.38, 19.848], [5.877, 1.591, 20.225], [4.525, 5.055, 23.838], [0.718, 8.563, 22.313], [5.966, 8.561, 22.319], [5.869, 6.771, 14.038], [2.197, 2.686, 14.308], [5.316, 3.36, 18.222], [4.913, 10.218, 17.582], [6.353, 5.078, 20.042], [2.127, 9.517, 17.669], [8.962, 10.44, 16.298], [6.055, 8.544, 20.294], [6.969, 8.188, 16.284], [9.135, 0.427, 13.936], [4.558, 2.757, 15.521], [4.173, 4.523, 13.242], [7.483, 5.467, 16.186], [0.67, 0.584, 14.83], [10.005, 9.393, 12.234], [2.473, 1.433, 16.564], [1.018, 7.15, 12.339], [2.959, 6.584, 17.947], [9.814, 7.455, 13.206], [7.152, 0.429, 14.559], [7.842, 9.759, 11.105], [4.65, 5.292, 16.119], [3.58, 4.18, 14.883], [2.379, 7.898, 11.544], [10.759, 9.216, 16.494], [10.55, 3.857, 14.347], [6.873, 3.066, 15.53], [3.231, 10.522, 14.513], [5.998, 6.749, 15.812], [3.385, 8.394, 13.033]]}, "run_times": ["melt and quench of 2 cells with the learned potential PET-MAD, 64 runs (168 atoms): 2,435 to 5,540 s each on 4 vCPUs (AMD EPYC, Intel Xeon).", "r²SCAN relaxation, 128 runs (168 atoms): 388 to 6,854 s each on 16 vCPUs (AMD EPYC, Intel Xeon).", "HSE06 single point, 3 runs (168 atoms): 588 to 840 s each on 16 vCPUs (AMD EPYC)."]}